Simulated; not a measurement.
{"formula": "Ca3Cu7Al2", "space_group": "R-3m", "property": "relaxed structure and formation energy", "method": {"name": "r²SCAN", "program": "dft", "known_error": "On alloys and other crystals with few anions or none in our tests, it missed measured formation enthalpies by 0.05 eV per atom and volumes by 1.5% on average. Its competing phases and elements may have used any of our builds. Put on one zero, their energies agreed within 0.13 meV per atom in nine of ten, but about one magnetic run in fifty ended in another state."}, "notes": ["A learned potential took the relaxation's first steps, and DFT finished it. No distortion of lower symmetry was looked for, except any that an order of spins or orbitals brings, so the crystal may be unstable against one.", "The hull is built from a list of measured and predicted phases of these elements, in the same method. Most of those were relaxed by a learned potential and then loosely by DFT, which in a few left the potential's cell as it was.", "In our tests the cohesive energies of 22 transition metals missed by 0.4 eV per atom on average, and a compound carries its elements' errors in proportion.", "The states at the Fermi level are averaged over about 0.1 eV.", "A label such as Ca1 counts that element's sites, in the structure's order.", "The formation energy is relative to fcc Ca, fcc Cu and fcc Al.", "Our list of phases has no other structure of this formula, so none was compared."], "values": {"formation_energy_eV_per_atom": -0.188, "energy_above_hull_meV_per_atom": 37, "cohesive_energy_eV_per_atom": 3.58, "band_gap_eV": 0.0, "states_at_fermi_level_per_eV_per_atom": 0.38, "unenhanced_sommerfeld_coefficient_mJ_per_K2_per_mol_of_atoms": 0.89, "density_g_per_cm3": 5.19, "volume_Å3_per_atom": 16.5, "magnetic_order": "none", "dimensions_of_bonding": 3, "is_polar": false, "nearest_neighbours_Å": {"Cu–Al": 2.5, "Cu–Cu": 2.58, "Ca–Cu": 3.03, "Ca–Al": 3.04}, "neighbours": {"Ca1": "6 Al at 3.04 Å, 12 Cu at 3.31 Å and 2 Ca at 3.49 Å", "Ca2": "12 Cu (6 at 3.03, 3 at 3.11 and 3 at 3.14 Å) and 4 Ca (3 at 3.29 and 1 at 3.49 Å)", "Cu1": "6 Cu at 2.58 Å and 6 Ca at 3.11 Å [icosahedron]", "Cu2": "2 Al at 2.50 and 2.54 Å, 5 Cu (1 at 2.58, 2 at 2.59 and 2 at 2.68 Å) and 5 Ca (2 at 3.03, 1 at 3.14 and 2 at 3.31 Å) [icosahedron]", "Al": "6 Cu (3 at 2.50 and 3 at 2.54 Å), 3 Ca at 3.04 Å and 3 Al at 3.04 Å"}, "lowest_mixture_of_other_formulas": [{"formula": "CaCu2Al", "space_group": "P6_3/mmc", "share_of_atoms": 0.4, "formation_energy_eV_per_atom": -0.279, "structure_is_from": "Alexandria"}, {"formula": "CaCu5", "space_group": "P6/mmm", "share_of_atoms": 0.3, "formation_energy_eV_per_atom": -0.115, "structure_is_from": "the Materials Project"}, {"formula": "Ca3Cu4Al2", "space_group": "C2/m", "share_of_atoms": 0.3, "formation_energy_eV_per_atom": -0.261, "structure_is_from": "Alexandria"}], "energy_above_that_mixture_meV_per_atom": 37}, "structure": {"cell": {"a": 5.27, "c": 24.696}, "sites": [["Ca", "3a", 0, 0, 0], ["Ca", "6c", 0, 0, 0.1415], ["Cu", "3b", 0, 0, 0.5], ["Cu", "18h", 0.1638, 0.8362, 0.4147], ["Al", "6c", 0, 0, 0.3315]], "relaxed_in": "r²SCAN", "before_relaxation": {"source": "a calculated one from the Alexandria database", "space_group": "R-3m", "cell": {"a": 5.322, "c": 24.917}, "sites": [["Ca", "3a", 0, 0, 0], ["Ca", "6c", 0, 0, 0.1416], ["Cu", "3b", 0, 0, 0.5], ["Cu", "18h", 0.1644, 0.8356, 0.4148], ["Al", "6c", 0, 0, 0.3316]]}}, "notes_on_the_results": {"notes": ["The relaxed crystal is itself among the listed phases, one from Alexandria.", "No lower state came from starting with parallel spins."]}, "run_times": {"relaxation_and_ground_state": ["The learned potential PET-MAD, first guess at the structure, which DFT may not use (12 atoms): 13 s on 4 vCPUs (AMD EPYC).", "r²SCAN single point, 5 runs (12 atoms): from 9 s (196 k-points, light settings) to 19 s (196 k-points, spin-polarised, light settings) on 4 vCPUs (AMD EPYC), summing to 74 s.", "r²SCAN relaxation, 2 runs (12 atoms): 10 s (196 k-points, 4 steps) and 12 s (500 k-points, 5 steps) on 16 vCPUs (AMD EPYC).", "r²SCAN single point with band energies (12 atoms, 256 k-points, bands at 150 k-points): 14 s on 16 vCPUs (AMD EPYC).", "Together these used 15 vCPU-minutes."]}}